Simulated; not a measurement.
{"formula": "TlYCdCl6", "space_group": "P-31c", "property": "relaxed structure and formation energy", "method": {"name": "r²SCAN+rVV10", "program": "our DFT code"}, "notes": ["A learned potential took the relaxation's first steps, and DFT finished it. No distortion of lower symmetry was looked for, except any that an order of spins or orbitals brings, so the crystal may be unstable against one.", "The values with spin–orbit coupling rest on a further run, with no atom moved. All the others leave it out. In our tests on six compounds, our DFT code and VASP differed by 0.01 eV per atom on average in the coupling's effect on the formation energy.", "The hull is built from a list of measured and predicted phases of these elements, in the same method. Most of those were relaxed by a learned potential and then loosely by DFT, which in a few left the potential's cell as it was.", "In our tests the cohesive energies of 22 transition metals missed by 0.4 eV per atom on average, and a compound carries its elements' errors in proportion.", "Without spin–orbit coupling, which lowers free atoms of Tl, Pb, Bi and Po, the cohesive energy is too high.", "Our list of phases has no other structure of this formula, so none was compared.", "The gap of a halide in r²SCAN+rVV10 is typically 25 to 35% too narrow, by our tests."], "values": {"formation_energy_eV_per_atom": -1.936, "energy_above_hull_meV_per_atom": 38, "cohesive_energy_eV_per_atom": 3.7, "band_gap_eV": 4.0, "gap_is_direct": true, "least_direct_gap_eV": 4.0, "density_g_per_cm3": 3.77, "volume_Å3_per_atom": 30.26, "magnetic_order": "none", "formation_energy_with_spin_orbit_eV_per_atom": -1.914, "band_gap_with_spin_orbit_eV": 3.95, "least_direct_gap_with_spin_orbit_eV": 3.95, "dimensions_of_bonding": 3, "is_polar": false, "nearest_neighbours_Å": {"Cd–Cl": 2.63, "Y–Cl": 2.64, "Tl–Cl": 3.16}, "neighbours": {"Tl": "6 Cl at 3.16 Å [TlCl₆ octahedron]", "Y": "6 Cl at 2.64 Å [YCl₆ octahedron, angles 82 to 98°]", "Cd": "6 Cl at 2.63 Å [CdCl₆ octahedron, angles 83 to 98°]", "Cl": "1 Cd at 2.63 Å, 1 Y at 2.64 Å and 1 Tl at 3.16 Å"}, "shortest_distances_of_other_pairs_Å": {"Y–Cd": 3.97}, "lowest_mixture_of_other_formulas": [{"formula": "TlY2Cl7", "space_group": "P2_1/c", "share_of_atoms": 0.37, "formation_energy_eV_per_atom": -2.433, "structure_is_by_analogy": true}, {"formula": "CdCl2", "space_group": "R-3m", "share_of_atoms": 0.333, "formation_energy_eV_per_atom": -1.429, "structure_is_from": "the Materials Project"}, {"formula": "Tl2YCl5", "space_group": "Pnma", "share_of_atoms": 0.296, "formation_energy_eV_per_atom": -2.012, "structure_is_from": "Alexandria"}], "energy_above_that_mixture_meV_per_atom": 38}, "structure": {"cell": {"a": 6.872, "c": 13.321}, "sites": [["Tl", "2b", 0, 0, 0], ["Y", "2c", "1/3", "2/3", 0.25], ["Cd", "2d", "2/3", "1/3", 0.25], ["Cl", "12i", -0.0012, 0.3755, 0.1361]], "relaxed_in": "r²SCAN+rVV10", "before_relaxation": {"source": "a calculated one from the Alexandria database", "space_group": "P-31c", "cell": {"a": 6.967, "c": 14.002}, "sites": [["Tl", "2b", 0, 0, 0], ["Y", "2c", "1/3", "2/3", 0.25], ["Cd", "2d", "2/3", "1/3", 0.25], ["Cl", "12i", 0.0009, 0.374, 0.1416]]}}, "notes_on_the_results": {"notes": ["Through its 6 Cl, Tl shares corners with 6 Y and 6 Cd. Through its 6 Cl, Y shares edges with 3 Cd, and corners with 6 Tl. Through its 6 Cl, Cd shares edges with 3 Y, and corners with 6 Tl.", "The formation energy is relative to hcp Tl, hcp Y (ferromagnetic in r²SCAN+rVV10, unlike the real metal; the moments lower that metal by about 40 meV per Y atom), hcp Cd and Cl₂ molecules.", "No moments survive from a start with parallel spins.", "The band gap is direct, at Γ."], "on_the_method": {"known_error": "On compounds with a large volume per atom in our tests, it missed measured formation enthalpies by 0.06 eV per atom and volumes by 1.7% on average. Its competing phases and elements may have used any of our builds. Put on one zero, their energies agreed within 0.13 meV per atom in nine of ten, but about one magnetic run in fifty ended in another state."}}, "run_times": {"relaxation_and_ground_state": ["The learned potential PET-MAD, first guess at the structure, which DFT may not use (18 atoms): 14 s on 4 vCPUs (AMD EPYC).", "Our DFT code, r²SCAN+rVV10 single point (18 atoms, 32 k-points, spin-polarised): 9 s on 16 vCPUs (Intel Xeon).", "Our DFT code, r²SCAN+rVV10 single point (18 atoms, 12 k-points): 11 s on 4 vCPUs (Intel Xeon).", "Our DFT code, r²SCAN+rVV10 relaxation, 3 runs (18 atoms): from 8 s (32 k-points, 2 steps) to 16 s (32 k-points, 8 steps) on 16 vCPUs (Intel Xeon), summing to 33 s.", "Our DFT code, r²SCAN+rVV10 single point with band energies (18 atoms, 32 k-points, bands at 24 k-points): 8 s on 16 vCPUs (Intel Xeon).", "Our DFT code, r²SCAN+rVV10 single point with band energies (18 atoms, 32 k-points, bands at 9 k-points): 21 s on 4 vCPUs (Intel Xeon).", "Our DFT code, r²SCAN+rVV10+SOC single point with band energies (18 atoms, 12 k-points, bands at 8 k-points): 18 s on 16 vCPUs (Intel Xeon).", "Together these used 21 vCPU-minutes."]}}